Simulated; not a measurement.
{"formula": "Sr2ZnO3", "space_group": "C2/c", "property": "elastic stiffness", "method": {"name": "r²SCAN, from the stresses under strains of about 1% with the atoms relaxed, at 0 K", "program": "dft", "known_error": "In our tests of r²SCAN on semiconductors and insulators without moments, the bulk modulus was typically 6% from the measured one (167 crystals), and the shear modulus 4%, mostly too high (57)."}, "notes": ["The constants are the independent ones, in Voigt's notation, with x along a and y in the plane of a and b.", "The first three moduli are a polycrystal's, as Hill's means of Reuss's and Voigt's bounds, and they give the sound speeds and the Debye temperature. The hydrostatic bulk modulus is a single crystal's, in the limit of zero pressure. The minimum conductivity is Cahill's estimate of what vibrations alone would carry in the same solid fully disordered, at high temperature, and isn't the crystal's.", "An elastically stable crystal can still have unstable vibrations.", "The remaining notes are on the crystal's structure and ground state.", "The gap in r²SCAN is typically 20 to 30% too narrow, by our tests."], "structure": {"cell": {"a": 5.593, "b": 10.889, "c": 11.909, "beta": 93.98}, "sites": [["Sr", "8f", 0.2325, 0.1045, 0.4255], ["Sr", "8f", 0.231, 0.2086, 0.8482], ["Zn", "8f", 0.2214, 0.4952, 0.3384], ["O", "4e", 0, 0.6065, 0.25], ["O", "4e", 0, 0.9872, 0.25], ["O", "8f", 0.1754, 0.3208, 0.3695], ["O", "8f", 0.2224, 0.0998, 0.0282]], "relaxed_in": "r²SCAN", "starting_structure": "a calculated one from the Alexandria database"}, "values": {"bulk_modulus_GPa": 90.8, "shear_modulus_GPa": 46.1, "young_modulus_GPa": 118, "poisson_ratio": 0.28, "elastically_stable": true, "elastic_constants_GPa": {"C11": 98.5, "C12": 63.0, "C13": 66.9, "C22": 202, "C23": 65.0, "C33": 181, "C44": 60.4, "C55": 52.8, "C66": 39.6, "C15": -16.5, "C25": -4.5, "C35": 7.6, "C46": -4.8}, "density_g_per_cm3": 5.3, "hydrostatic_bulk_modulus_GPa": 84.7, "bulk_modulus_bounds_GPa": [84.7, 96.8], "shear_modulus_bounds_GPa": [42.5, 49.7], "universal_anisotropy_index": 0.99, "bulk_over_shear_modulus": 1.97, "young_moduli_along_x_y_z_GPa": [59.2, 158, 126], "linear_compressibilities_along_x_y_z_per_TPa": [8.19, 1.9, 1.71], "longitudinal_sound_speed_km_per_s": 5.36, "transverse_sound_speed_km_per_s": 2.95, "mean_sound_speed_km_per_s": 3.29, "debye_temperature_K": 396, "minimum_lattice_thermal_conductivity_W_per_m_K": 1.0}, "ground_state": {"method": "r²SCAN", "program": "dft", "energy_above_hull_meV_per_atom": 10, "magnetic_order": "none"}, "run_times": {"this_property": ["r²SCAN relaxation in a fixed cell for the elastic constants, 9 runs (24 atoms, 75 k-points): from 15 s (2 steps) to 32 s (5 steps) on 16 vCPUs (AMD EPYC), summing to 3.7 min."]}}